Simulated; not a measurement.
{"formula": "Co2IrGa3", "space_group": "P4/mmm", "property": "magnetic ground state among collinear orders", "method": {"name": "r²SCAN", "program": "dft", "known_error": "On metals of V to Ni other than oxides and halides in our tests, it told rightly whether a magnet has a net moment or is an antiferromagnet in 82 of 96, made strong magnets' net moments 14% too large on average, and gave moments to 13 of 22 that have no magnetic order. Its competing phases and elements may have used any of our builds. Put on one zero, their energies agreed within 0.13 meV per atom in nine of ten, but about one magnetic run in fifty ended in another state."}, "notes": ["The moments are spins alone, and a site's is that within a sphere whose radius is about 0.4 of its atom's shortest bond.", "The values with spin–orbit coupling rest on a further run, with no atom moved and the spins started along c. All the others leave it out.", "r²SCAN puts the magnetic metals Cr, Fe and Co too low in energy beside many of their compounds, so one that has been made can seem unstable, most of all where that element is among its competing phases.", "Plain r²SCAN's moments in the antiferromagnetic metals that we tested were about right where the measured ones are large, but 1 to 2 μB too high where those are about 2 μB or less. Plain r²SCAN also gives moments, small or large, to many metals that have no magnetic order."], "caution": "Some of these results are doubtful; see the notes after them.", "values": {"magnetic_order": "antiferromagnetic", "kind_of_order_is_decided_in_this_method": true, "net_moment_μB_per_formula_unit": 0.0, "site_moments_μB": {"Co": [0.79, -0.79]}, "with_spin_orbit": {"sizes_of_spin_moments_μB": {"Co": 0.79}}, "without_it_on_the_same_k_points": {"sizes_of_spin_moments_μB": {"Co": 0.8}}, "list_of_orders": [{"order": "the ground state's order (spins opposed in all of the Co–Co pairs at 2.81 Å, none at 2.92 Å and all at 5.94 Å)", "energy_meV_per_magnetic_atom": -11.5}, {"order": "spins opposed in all of the Co–Co pairs at 2.81 Å, none at 2.92 Å and none at 5.94 Å", "energy_meV_per_magnetic_atom": -8.3}, {"order": "spins opposed in none of the Co–Co pairs at 2.81 Å, half at 2.92 Å and none at 5.94 Å", "energy_meV_per_magnetic_atom": -4.0}, {"order": "parallel spins", "energy_meV_per_magnetic_atom": 0}]}, "structure": {"cell": {"a": 2.944, "c": 8.591}, "sites": [["Co", "2g", 0, 0, 0.3399], ["Ir", "1a", 0, 0, 0], ["Ga", "1d", 0.5, 0.5, 0.5], ["Ga", "2h", 0.5, 0.5, 0.1827]], "relaxed_in": "r²SCAN", "starting_structure": "a calculated one from the Alexandria database"}, "ground_state": {"method": "r²SCAN", "program": "dft", "energy_above_hull_meV_per_atom": 40}, "notes_on_the_results": {"notes": ["By their coarse meshes of k-points, the list's energies can be several meV off.", "Spins are opposed in all of the Co–Co pairs at 2.75 Å and in none at 2.94 Å. The spins form alternating (001) layers, 2.8 to 5.8 Å apart.", "This is the lowest state found from 13 collinear starts. The list's distances and energies, per Co, are from rougher runs with fewer k-points, on the structure relaxed from parallel spins. With the two compared states relaxed and with the full k-points, this state lies 19.2 meV per Co below parallel spins. The list leaves out further states, from +0.8 up."]}}